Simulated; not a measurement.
{"formula": "Be2(BO3)(OH)·H2O", "space_group": "Cc", "property": "spin–orbit splittings at the band edges", "method": {"name": "r²SCAN with spin–orbit coupling", "program": "dft", "known_error": "In our tests on 11 semiconductors with no atom heavier than tellurium, r²SCAN's split-off energies were typically 5% under the measured ones (in Carrier and Wei, arXiv:cond-mat/0403409), while its gaps are usually too narrow, and its spin splittings have had only one test against measurement (Sakano et al., arXiv:1205.3005)."}, "notes": ["The bands, and so the gap, were made self-consistent with spin–orbit coupling, with no atom moved.", "Coordinates of k are in the reciprocal axes of the conventional cell.", "The remaining notes are on the crystal's structure and ground state.", "The gap in r²SCAN+rVV10 is typically 20 to 30% too narrow, by our tests."], "structure": {"cell": {"a": 7.68, "b": 4.413, "c": 10.478, "beta": 92.2}, "sites": [["Be", "4a", 0, 0.0017, 0], ["Be", "4a", 0.161, 0.4972, 0.8968], ["H", "4a", 0.0674, 0.1748, 0.697], ["H", "4a", 0.0677, 0.2047, 0.1942], ["H", "4a", 0.2664, 0.4876, 0.7086], ["B", "4a", 0.3297, 0.0003, 0.451], ["O", "4a", 0.0106, 0.0138, 0.1577], ["O", "4a", 0.1511, 0.4848, 0.7438], ["O", "4a", 0.175, 0.1546, 0.4493], ["O", "4a", 0.33, 0.3095, 0.9546], ["O", "4a", 0.4839, 0.155, 0.4493]], "relaxed_in": "r²SCAN+rVV10", "starting_structure": "a calculated one from the Materials Project"}, "values": {"r²SCAN_gap_without_the_coupling_eV": 6.26, "r²SCAN_gap_with_the_coupling_eV": 6.26, "valence_top_at": "zone-boundary point k = (1, 0, 0)", "conduction_bottom_at": "Γ", "valence_spin_splitting_meV": 0, "valence_spin_splitting_coefficient_α_eV_Å": "under 0.05", "conduction_spin_splitting_meV": 0, "conduction_spin_splitting_coefficient_α_eV_Å": "under 0.05"}, "ground_state": {"method": "r²SCAN+rVV10", "program": "dft", "energy_above_hull_meV_per_atom": 0, "magnetic_order": "none"}, "notes_on_the_results": {"notes": ["Without the coupling, neither edge is a threefold level that lies clear of the other bands, so no split-off energy is given.", "Spins at the valence edge: the band's two branches lie within 1 meV of each other. Near the zone-boundary point k = (1, 0, 0) they have no splitting that is linear in k, or one with a coefficient under 0.05 eV Å. The fit gives about 0.006, which is too small to be resolved here.", "Spins at the conduction edge: the band's two branches lie within 1 meV of each other. Near Γ they have no splitting that is linear in k, or one with a coefficient under 0.05 eV Å."]}, "run_times": {"this_property": ["r²SCAN single point (22 atoms, 50 k-points): 13 s on 4 vCPUs (Intel Xeon).", "r²SCAN single point (22 atoms, 243 k-points): 11 s on 16 vCPUs (Intel Xeon).", "r²SCAN single point with band energies (22 atoms, 50 k-points, bands at 103 k-points): 6 s on 16 vCPUs (AMD EPYC).", "r²SCAN single point with band energies (22 atoms, 50 k-points, bands at 20 k-points): 19 s on 4 vCPUs (Intel Xeon).", "r²SCAN+SOC single point with band energies (22 atoms, 50 k-points, with a search for the band edges over many further k-points): 57 s on 16 vCPUs (Intel Xeon).", "Together these used 22 vCPU-minutes."]}}